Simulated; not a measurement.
{"formula": "CaAl2Se4", "space_group": "I422", "property": "relaxed structure and formation energy", "method": {"name": "r²SCAN+rVV10", "program": "dft"}, "notes": ["A learned potential took the relaxation's first steps, and DFT finished it. No distortion of lower symmetry was looked for, except any that an order of spins or orbitals brings, so the crystal may be unstable against one.", "The hull is built from a list of measured and predicted phases of these elements, in the same method. Most of those were relaxed by a learned potential and then loosely by DFT, which in a few left the potential's cell as it was.", "The formation energy is relative to fcc Ca, fcc Al and trigonal Se.", "The gap in r²SCAN+rVV10 is typically 20 to 30% too narrow, by our tests."], "structure": {"cell": {"a": 7.521, "c": 6.156}, "sites": [["Ca", "2a", 0, 0, 0], ["Al", "4c", 0, 0.5, 0], ["Se", "8j", 0.1723, 0.6723, 0.25]], "relaxed_in": "r²SCAN+rVV10", "before_relaxation": {"source": "a calculated one from the Alexandria database", "space_group": "I422", "cell": {"a": 7.617, "c": 6.21}, "sites": [["Ca", "2a", 0, 0, 0], ["Al", "4c", 0, 0.5, 0], ["Se", "8j", 0.172, 0.672, 0.25]]}}, "values": {"formation_energy_eV_per_atom": -1.371, "energy_above_hull_meV_per_atom": 29, "cohesive_energy_eV_per_atom": 4.3, "band_gap_eV": 3.26, "gap_is_direct": false, "least_direct_gap_eV": 3.51, "density_g_per_cm3": 3.91, "volume_Å3_per_atom": 24.87, "magnetic_order": "none", "dimensions_of_bonding": 3, "is_polar": false, "nearest_neighbours_Å": {"Al–Se": 2.39, "Ca–Se": 3.18}, "neighbours": {"Ca": "8 Se at 3.18 Å", "Al": "4 Se at 2.39 Å [AlSe₄ tetrahedron, angles 100 to 114°]", "Se": "2 Al at 2.39 Å (80° apart) and 2 Ca at 3.18 Å"}, "shortest_distances_of_other_pairs_Å": {"Al–Al": 3.08, "Ca–Al": 3.76}, "lowest_mixture_of_other_formulas": [{"formula": "Al2Se3", "space_group": "Pnma", "share_of_atoms": 0.714, "formation_energy_eV_per_atom": -0.996, "structure_is_by_analogy": true}, {"formula": "CaSe", "space_group": "Fm-3m", "share_of_atoms": 0.286, "formation_energy_eV_per_atom": -2.337, "structure_is_from": "the Materials Project"}], "energy_above_that_mixture_meV_per_atom": 8}, "notes_on_the_results": {"notes": ["Through its 8 Se, Ca shares edges with 4 Al, and corners with 8 Ca and 8 Al. Through its 4 Se, Al shares edges with 2 Ca and 2 Al, and corners with 4 Ca.", "The crystal lies 29 meV per atom above another structure of this formula, one from OQMD in space group Fddd. That structure has a formation energy of −1.400 eV per atom and 24.9 Å³ per atom, and is listed with 56 atoms in its primitive cell. On its own mesh of k-points, that structure's gap is 3.4 eV in r²SCAN+rVV10.", "The Al₂Se₃ in the mixture lies 5 meV per atom below a measured form, which is in space group Cc (COD 2310488).", "No moments survive from a start with parallel spins.", "The band gap is indirect, from the zone-boundary point k = (1, 0, 0) to a point near k = (0, 0, 0.55). The least direct gap lies at a point near k = (0, 0, 0.58). Here k is in the reciprocal axes of the conventional cell."], "on_the_method": {"known_error": "On compounds with a large volume per atom in our tests, it missed measured formation enthalpies by 0.06 eV per atom and volumes by 1.7% on average. Its competing phases and elements may have used any of our builds. Put on one zero, their energies agreed within 0.13 meV per atom in nine of ten, but about one magnetic run in fifty ended in another state."}}, "run_times": {"relaxation_and_ground_state": ["The learned potential PET-MAD, first guess at the structure, which DFT may not use (7 atoms): 14 s on 4 vCPUs (AMD EPYC).", "r²SCAN+rVV10 single point, 2 runs (7 atoms): 9 s (6×6×6 k-mesh) and 12 s (45 k-points, spin-polarised) on 4 vCPUs (AMD EPYC).", "r²SCAN+rVV10 relaxation (7 atoms, 45 k-points, 6 steps): 11 s on 4 vCPUs (AMD EPYC).", "r²SCAN+rVV10 single point with band energies, 2 runs (7 atoms, 45 k-points): 12 s (bands at 36 k-points) and 15 s (bands at 61 k-points) on 4 vCPUs (AMD EPYC).", "Together these used 4.9 vCPU-minutes."]}}